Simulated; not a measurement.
{"formula": "InAlP2", "space_group": "P-4m2", "property": "a dopant's or impurity's charge states, levels and formation energy", "of": {"defect": "Cr on In's site"}, "series": ["Guests on In's site in InAlP2 (P-4m2)", "Cr on In's site in different crystals"], "results": {"r²SCAN": {"method": {"name": "r²SCAN supercell at one k-point, searched from several starting structures in PBEsol, corrected for its size, and set against HSE06's band edges, with the energies of the states that are stable or nearly so from a larger supercell of 96 atoms", "program": "VASP 6.6.1 for the supercells and the alignment of the band edges, and our DFT code for the host's permittivities, gap in HSE06 and competing phases, with our own scripts for the search, the relaxations and the size correction", "known_error": "As it's run here, against 45 measured levels of 3d metals on a site (19 in Si or Ge), this method was 0.21 eV off on average, or 17% of the gap (101% at worst), and mostly too high, where guessing mid-gap is 24% off. Any that it didn't find in the gap (8) count as at its edge. That missed our pass mark, since it often mistook the change from one guest to another. As it's run here, 30 levels of 3d metals were 0.19 eV from measured ones on average, or 22% of their mean depth, and mostly too high. Any that it didn't find in the gap (1) count as at its edge. The tests of the method as it's run here weren't blind: the calculation, and our rules for which values count, were refined after results on those cases had been seen, though nothing was fitted to them. With earlier builds and no larger supercell, a blind test passed our mark on 28 levels of Ti to Cu, nearly all in tetrahedral semiconductors, whose depths were 0.18 eV from measured ones on average (21% of the mean depth), though both in gaps of over 3.5 eV were 0.8 eV too high. Formation energies were checked only for 8 interstitial 3d metals in Si, and were 0.43 eV (16%) from measured ones on average, and mostly too low.", "formation_energies": "They are VASP's, all shifted by under 0.01 eV, which is our DFT code's difference from it on single points at a charge of 0, each with its own elements. That is because VASP's PAW files here are lighter."}, "values": {"host_band_gap_in_HSE06_eV": 2.27, "stable_charges": [1, 0, -1, -2], "transition_levels": [{"charges": "+1/0", "above_valence_band_eV": 0.5, "below_conduction_band_eV": 1.76}, {"charges": "0/-1", "above_valence_band_eV": 1.26, "below_conduction_band_eV": 1.0}, {"charges": "-1/-2", "above_valence_band_eV": 2.1, "below_conduction_band_eV": 0.16}], "formation_energy_with_fermi_level_at_valence_band_top_eV": {"+1": 0.99, "0": 1.49, "-1": 2.76, "-2": 4.86}, "formation_energy_with_fermi_level_in_mid_gap_eV": 1.49, "growth_for_these_energies": {"favours_the_defect": "most", "chemical_potentials_from_elements_at_0_K_eV": {"Cr": -0.4, "In": 0.0}, "in_equilibrium_with": ["the phases into which the crystal would decompose, in its place", "solid InP from the Materials Project", "solid CrP from the Materials Project"]}, "unpaired_electrons": {"+1": 2, "0": 3, "-1": 4, "-2": 5}}, "bader_charges": {"method": "Bader's partition of r²SCAN's density in our DFT code, on VASP's structures and spins, in units of e. They are usually much smaller than formal charges.", "by_the_cell's_charge": {"+1": {"guest": 1.14, "atom_that_it_replaces": 0.97, "nearest_neighbours": [{"element": "P", "count": 4, "mean_charge": -1.49, "in_the_perfect_crystal": -1.58}]}, "0": {"guest": 1.11, "atom_that_it_replaces": 0.97, "nearest_neighbours": [{"element": "P", "count": 4, "mean_charge": -1.6, "in_the_perfect_crystal": -1.58}]}, "−1": {"guest": 1.02, "atom_that_it_replaces": 0.97, "nearest_neighbours": [{"element": "P", "count": 4, "mean_charge": -1.7, "in_the_perfect_crystal": -1.58}]}, "−2": {"guest": 0.84, "atom_that_it_replaces": 0.97, "nearest_neighbours": [{"element": "P", "count": 4, "mean_charge": -1.77, "in_the_perfect_crystal": -1.58}]}}}, "second_code": {"method": "Our DFT code repeated the stable states in r²SCAN as single points on VASP's structures and spins, with its own PAW files and its own energies of the elements. It then searched each for a lower electronic state, with the spin free and the atoms held. The structures, the band edges, any change in a larger supercell and any hydrogen-like estimate are taken from the first calculation, so those aren't checked.", "levels_above_valence_band": {"(+1/0)": {"VASP_eV": 0.5, "dft_eV": 0.53, "difference_as_percent_of_the_gap": 1.0}, "(0/−1)": {"VASP_eV": 1.26, "dft_eV": 1.27, "difference_as_percent_of_the_gap": 0.4}, "(−1/−2)": {"VASP_eV": 2.1, "dft_eV": 2.12, "difference_as_percent_of_the_gap": 0.6}}, "formation_energy_from_the_elements_in_mid_gap": {"VASP_eV": 1.1, "dft_eV": 1.1, "difference_as_percent": -0.2}, "search_by_charge": {"+1": "It found no state more than 0.05 eV lower.", "0": "It found no state more than 0.05 eV lower.", "−1": "It found no state more than 0.05 eV lower.", "−2": "It found no state more than 0.05 eV lower."}}}, "HSE06": {"method": {"name": "HSE06 supercell at one k-point, with the atoms relaxed from where r²SCAN left them after a search in PBEsol, and corrected for its size, with r²SCAN's changes of energy in a larger supercell of 96 atoms", "program": "Our DFT code, after the semilocal runs in VASP 6.6.1, with our own scripts for the search, the relaxations and the size correction", "known_error": "As it's run here, against 45 measured levels of 3d metals on a site (19 in Si or Ge), this method was 0.18 eV off on average, or 16% of the gap (101% at worst), where guessing mid-gap is 24% off. Any that it didn't find in the gap (7) count as at its edge. That missed our pass mark, since it often mistook the change from one guest to another. As it's run here, 30 levels of 3d metals were 0.18 eV from measured ones on average, or 21% of their mean depth. Any that it didn't find in the gap (5) count as at its edge. The tests of the method as it's run here weren't blind: the calculation, and our rules for which values count, were refined after results on those cases had been seen, though nothing was fitted to them."}, "values": {"host_band_gap_eV": 2.27, "stable_charges": [1, 0, -1, -2], "transition_levels": [{"charges": "+1/0", "above_valence_band_eV": 0.17, "below_conduction_band_eV": 2.1}, {"charges": "0/-1", "above_valence_band_eV": 1.01, "below_conduction_band_eV": 1.25}, {"charges": "-1/-2", "above_valence_band_eV": 2.16, "below_conduction_band_eV": 0.11}], "capture_of_a_carrier": {"charge_before": 0, "captures": "electron", "zero_phonon_line_eV": 1.25, "relaxation_energy_eV": 0.22, "mean_phonon_energy_meV": 38, "huang_rhys_factor": 5.6, "classical_barrier_to_nonradiative_capture_eV": 1.25, "emission_peak_if_radiative_eV": 1.04, "emission_width_at_300_K_eV": 0.27}}}, "DD-RSH-CAM": {"method": {"name": "DD-RSH-CAM supercell at one k-point, with the atoms relaxed from where r²SCAN left them after a search in PBEsol, and corrected for its size, with r²SCAN's changes of energy in a larger supercell of 96 atoms", "program": "Our DFT code, after the semilocal runs in VASP 6.6.1, with our own scripts for the search, the relaxations and the size correction", "known_error": "As it's run here, against 42 measured levels of 3d metals on a site (19 in Si or Ge), this method was 0.23 eV off on average, or 19% of the gap (89% at worst), where guessing mid-gap is 24% off. Any that it didn't find in the gap (7) count as at its edge. That missed our pass mark, since it often mistook the change from one guest to another. It gave no value for 3 more. As it's run here, 27 levels of 3d metals were 0.44 eV from measured ones on average, or 51% of their mean depth. We count that as a miss. Any that it didn't find in the gap (7) count as at its edge. It gave no value for 3 more, which may be the harder ones. The tests of the method as it's run here weren't blind: the calculation, and our rules for which values count, were refined after results on those cases had been seen, though nothing was fitted to them."}, "values": {"host_band_gap_eV": 2.38, "stable_charges": [0, -1], "transition_levels": [{"charges": "0/-1", "above_valence_band_eV": 0.79, "below_conduction_band_eV": 1.58}], "capture_of_a_carrier": {"charge_before": 0, "captures": "electron", "zero_phonon_line_eV": 1.58, "relaxation_energy_eV": 0.24, "mean_phonon_energy_meV": 39, "huang_rhys_factor": 6.1, "classical_barrier_to_nonradiative_capture_eV": 1.9, "emission_peak_if_radiative_eV": 1.34, "emission_width_at_300_K_eV": 0.28}}}}, "formation_energy_from_the_elements_in_mid_gap": {"about": "The guest comes from its element at 0 K, and any atom that it replaces returns to its own, so no compound limits their chemical potentials. The Fermi level is in the middle of HSE06's gap, and each method has its own lowest charge there. The elements have r²SCAN's structures and magnetic orders in each method, but for weak moments and moves worth under 0.05 eV, and any change that r²SCAN found in a larger supercell is added in each. Unless it's noted otherwise, the r²SCAN and rev-vdW-DF2 values are VASP's, shifted by our DFT code's difference from it on single points in r²SCAN. The HSE06 value comes from the same code and supercells as its levels, with no dispersion forces. The rev-vdW-DF2 value comes from single points in VASP on r²SCAN's structures and spins, at each charge within 0.5 eV of the lowest in r²SCAN. HSE06's and rev-vdW-DF2's formation energies haven't been checked against measurements. The charge in mid-gap is 0 in r²SCAN, −1 in HSE06, 0 in rev-vdW-DF2. HSE06's value rests on elemental Cr, and a hybrid is poorly suited to a magnetic metal.", "r²SCAN": {"program": "VASP, shifted towards our DFT code", "charge": 0, "energy_eV": 1.1}, "HSE06": {"program": "our DFT code", "charge": -1, "energy_eV": 0.84, "by_charge_with_fermi_level_at_valence_band_top_eV": {"+1": 0.8, "0": 0.96, "−1": 1.98, "−2": 4.13}}, "rev-vdW-DF2": {"program": "VASP, shifted towards our DFT code", "charge": 0, "energy_eV": 1.12}, "agreement": {"on_the_sign": "they agree", "spread_eV": 0.28, "spread_as_percent_of_the_mean_size": 27}}, "explaining_quantities": {"about": "These are for the first supercell, and the charges that came out stable, except those whose energy is only an estimate. Each functional relaxes from the last one's structure, and stops once it's predicted to gain under 8 meV more (16 in r²SCAN, after its first step), so distances may be a few hundredths of an Å off its own minimum, or still the last one's. One k-point can split bonds that should be equal, by as much as 6% for a soft centre in a narrow gap, and so a splitting of that size doesn't show a real distortion. A guest's move off its site may be false too. Orbitals are Kohn–Sham ones at the supercell's one k-point, which misses the band edges, and count from that functional's own valence-band top with no correction for the cell's charge, so they aren't transition levels. The nearest atoms needn't all be bonded.", "host_band_edges_on_r²SCAN's_structure_with_the_mean_potentials_aligned": {"r²SCAN": {"valence_band_top_eV": 0.0, "conduction_band_bottom_eV": 1.92}, "HSE06": {"valence_band_top_eV": -0.27, "conduction_band_bottom_eV": 2.0}}, "host_static_permittivity_in_r²SCAN_principal_values": [10.9, 10.9, 11.0], "r²SCAN": {"moments_and_shares": "within VASP's atomic spheres", "nearest_atoms_of_the_replaced_atom_Å": {"P": [2.54, 2.54, 2.54, 2.54]}, "by_charge": {"+1": {"nearest_atoms_Å": {"P": [2.34, 2.34, 2.34, 2.35]}, "guest_off_its_site_Å": 0.01, "largest_move_of_a_host_atom_Å": 0.21, "the_cell's_moment_μB": 2, "moment_on_the_guest_μB": 2.34, "highest_filled_orbital": {"eV": -0.38, "percent_on_the_guest": 1}, "lowest_empty_orbital": {"eV": 0.47, "percent_on_the_guest": 62}}, "0": {"nearest_atoms_Å": {"P": [2.38, 2.39, 2.39, 2.39]}, "guest_off_its_site_Å": 0.03, "largest_move_of_a_host_atom_Å": 0.2, "the_cell's_moment_μB": 3, "moment_on_the_guest_μB": 2.84, "highest_filled_orbital": {"eV": 0.26, "percent_on_the_guest": 62}, "lowest_empty_orbital": {"eV": 0.97, "percent_on_the_guest": 63}}, "-1": {"nearest_atoms_Å": {"P": [2.4, 2.41, 2.45, 2.45]}, "guest_off_its_site_Å": 0.01, "largest_move_of_a_host_atom_Å": 0.15, "the_cell's_moment_μB": 4, "moment_on_the_guest_μB": 3.2, "highest_filled_orbital": {"eV": 0.96, "percent_on_the_guest": 66}, "lowest_empty_orbital": {"eV": 1.46, "percent_on_the_guest": 71}}, "-2": {"nearest_atoms_Å": {"P": [2.44, 2.44, 2.44, 2.44]}, "guest_off_its_site_Å": 0.01, "largest_move_of_a_host_atom_Å": 0.12, "the_cell's_moment_μB": 5, "moment_on_the_guest_μB": 3.48, "highest_filled_orbital": {"eV": 1.59, "percent_on_the_guest": 74}, "lowest_empty_orbital": {"eV": 2.24, "percent_on_the_guest": 3}}}}, "HSE06": {"moments_and_shares": "Hirshfeld's and Voronoi's, in our DFT code", "nearest_atoms_of_the_replaced_atom_Å": {"P": [2.54, 2.54, 2.54, 2.54]}, "by_charge": {"+1": {"nearest_atoms_Å": {"P": [2.36, 2.36, 2.36, 2.36]}, "guest_off_its_site_Å": 0.02, "largest_move_of_a_host_atom_Å": 0.2, "the_cell's_moment_μB": 2, "moment_on_the_guest_μB": 2.8, "highest_filled_orbital": {"eV": -0.42, "percent_on_the_guest": 0}, "lowest_empty_orbital": {"eV": 0.8, "percent_on_the_guest": 41}}, "0": {"nearest_atoms_Å": {"P": [2.4, 2.41, 2.41, 2.41]}, "guest_off_its_site_Å": 0.02, "largest_move_of_a_host_atom_Å": 0.18, "the_cell's_moment_μB": 3, "moment_on_the_guest_μB": 3.21, "highest_filled_orbital": {"eV": -0.18, "percent_on_the_guest": 24}, "lowest_empty_orbital": {"eV": 1.42, "percent_on_the_guest": 45}}, "-1": {"nearest_atoms_Å": {"P": [2.43, 2.43, 2.48, 2.48]}, "guest_off_its_site_Å": 0.02, "largest_move_of_a_host_atom_Å": 0.14, "the_cell's_moment_μB": 4, "moment_on_the_guest_μB": 3.64, "highest_filled_orbital": {"eV": 0.54, "percent_on_the_guest": 35}, "lowest_empty_orbital": {"eV": 2.2, "percent_on_the_guest": 54}}, "-2": {"nearest_atoms_Å": {"P": [2.46, 2.46, 2.46, 2.46]}, "guest_off_its_site_Å": 0.02, "largest_move_of_a_host_atom_Å": 0.11, "the_cell's_moment_μB": 5, "moment_on_the_guest_μB": 4.09, "highest_filled_orbital": {"eV": 1.4, "percent_on_the_guest": 51}, "lowest_empty_orbital": {"eV": 2.64, "percent_on_the_guest": 2}}}}, "DD-RSH-CAM": {"moments_and_shares": "Hirshfeld's and Voronoi's, in our DFT code", "nearest_atoms_of_the_replaced_atom_Å": {"P": [2.54, 2.54, 2.54, 2.54]}, "by_charge": {"0": {"nearest_atoms_Å": {"P": [2.42, 2.43, 2.43, 2.43]}, "guest_off_its_site_Å": 0.03, "largest_move_of_a_host_atom_Å": 0.17, "the_cell's_moment_μB": 3, "moment_on_the_guest_μB": 3.38, "highest_filled_orbital": {"eV": -0.38, "percent_on_the_guest": 8}, "lowest_empty_orbital": {"eV": 1.58, "percent_on_the_guest": 42}}, "-1": {"nearest_atoms_Å": {"P": [2.45, 2.46, 2.51, 2.51]}, "guest_off_its_site_Å": 0.02, "largest_move_of_a_host_atom_Å": 0.11, "the_cell's_moment_μB": 4, "moment_on_the_guest_μB": 3.73, "highest_filled_orbital": {"eV": 0.21, "percent_on_the_guest": 20}, "lowest_empty_orbital": {"eV": 2.71, "percent_on_the_guest": 2}}}}}, "structure": {"host": {"relaxed_in": "r²SCAN", "relaxed_by": "our DFT code", "cell": {"a": 4.016, "c": 5.694}, "sites": [["In", "1a", 0, 0, 0], ["Al", "1c", 0.5, 0.5, 0.5], ["P", "2g", 0, 0.5, 0.2724]], "starting_structure": "a calculated one, made by putting other elements into a structure from the Materials Project or the Crystallography Open Database and relaxing it with the learned potential PET-OMat"}, "defect_in_r²SCAN": {"supercell_vectors_Å": [[-4.016, -8.033, -5.694], [4.016, -8.033, 5.694], [-8.033, 4.016, 5.694]], "the_16_nearest_atoms_from_the_guest_by_charge_Å": {"+1": [["P", 1.84, 0.0, -1.44], ["P", -1.84, 0.0, -1.44], ["P", 0.0, -1.86, 1.42], ["P", -0.01, 1.87, 1.42], ["Al", 2.02, 1.96, 2.81], ["Al", -2.01, -1.98, 2.81], ["In", -3.98, 0.01, 0.04], ["Al", 2.03, -1.97, 2.81], ["Al", 1.97, -2.01, -2.83], ["Al", -1.95, 2.03, -2.83], ["Al", -2.02, 1.97, 2.82], ["Al", -1.96, -2.02, -2.84], ["In", 4.0, -0.01, 0.01], ["Al", 1.99, 2.02, -2.82], ["In", 0.0, -4.02, -0.04], ["In", 0.03, 4.02, -0.03]], "0": [["P", -1.81, -0.02, -1.55], ["P", 0.02, -1.86, 1.5], ["P", 0.02, 1.85, 1.52], ["P", 1.83, -0.02, -1.53], ["In", -3.9, -0.01, -0.02], ["In", 0.04, 3.93, -0.01], ["In", 3.93, -0.02, -0.03], ["In", 0.01, -3.95, -0.01], ["Al", -1.98, -1.99, 2.84], ["Al", -1.99, 1.98, 2.85], ["Al", -1.95, 1.99, -2.87], ["Al", 2.0, 1.98, -2.86], ["Al", 2.02, 1.98, 2.85], ["Al", 2.02, -2.0, 2.85], ["Al", -1.96, -2.03, -2.87], ["Al", 2.0, -2.01, -2.88]], "-1": [["P", -0.02, -1.85, 1.53], ["P", 0.03, 1.87, 1.52], ["P", -1.91, -0.02, -1.53], ["P", 1.92, 0.03, -1.53], ["In", 0.0, -3.92, 0.02], ["In", 0.02, 3.93, 0.0], ["In", -3.95, 0.0, -0.03], ["In", 3.96, 0.01, -0.05], ["Al", -1.97, 1.99, 2.82], ["Al", -1.99, 1.97, -2.84], ["Al", 1.98, -1.99, 2.84], ["Al", 2.01, -1.96, -2.85], ["Al", -2.0, -2.0, 2.84], ["Al", -2.0, -1.99, -2.85], ["Al", 2.01, 2.01, 2.84], ["Al", 2.02, 1.98, -2.86]], "-2": [["P", 1.89, -0.01, -1.54], ["P", -0.01, -1.91, 1.52], ["P", -1.91, 0.0, -1.52], ["P", -0.01, 1.91, 1.52], ["In", 3.92, 0.0, -0.05], ["In", -0.01, -3.94, 0.04], ["In", -0.01, 3.94, 0.04], ["In", -3.94, 0.0, -0.04], ["Al", 1.99, 1.96, -2.83], ["Al", 1.95, 2.02, 2.83], ["Al", 1.94, -2.02, 2.83], ["Al", -1.97, -2.01, 2.82], ["Al", -2.03, 1.96, -2.82], ["Al", -2.02, -1.96, -2.82], ["Al", -1.97, 2.02, 2.82], ["Al", 2.01, -1.97, -2.84]]}}}, "notes": {"on all the methods": ["Charges from +3 to −3 were calculated, in a supercell of 48 atoms whose images lie 10.6 Å apart. There, at one mean-value k-point, away from Γ, VASP relaxed 54 defect structures with PBEsol, and then, with r²SCAN, the best at each charge that the defect held. A relaxation stops, often at its first step in the second functional, once it is predicted to gain under 4 meV more in the first or 8 meV in the second (16 after its first step), and that gain is counted. One that runs out of steps may have up to 50 meV left. The size correction (after Kumagai and Oba) uses a static permittivity of 10.9 to 11.0 by axis. Of the structures in PBEsol, 16 began from random distortions, at charges of +1, 0, −1 and −2. Where PBEsol left other forms near the best there, the lowest few were relaxed in r²SCAN too. That stage found no clearly lower state that is counted.", "Only the nearest neighbours are listed, so longer bonds may be left out.", "Every value leaves out spin–orbit coupling, which in r²SCAN narrows the host's gap by 0.05 eV (3%).", "The host was relaxed with its symmetry kept. On a coarser k-mesh that both codes took, VASP's gap with the supercell's PAW files differs from our DFT code's in HSE06 by +0.003 eV (+0.1%), and in DD-RSH-CAM by +0.011 eV (+0.5%).", "DD-RSH-CAM's share of exact exchange comes from the electronic permittivity in r²SCAN, and wasn't made self-consistent. Fitted to the screening in the random-phase approximation on r²SCAN's bands, its inverse range is 1.22 Å⁻¹.", "The search can still miss a lower structure. In 91 settled defects of a random sample, twelve further random starting structures at each charge that they held lowered the least energy at some Fermi level by over 0.1 eV in 11, in r²SCAN's first supercell. The median of those falls was 0.4 eV (17% of the gap), and the largest 1.9 eV. Counting unstable charges too, 27 of 424 states fell by over 0.1 eV. This record's values include no such further random structures.", "To scale any error here, 0.1 eV is 4.4% of this crystal's gap in HSE06. The tests and other runs of ours that the methods' notes cite mostly used earlier builds of the programs."], "on r²SCAN": ["Aligned by the mean electrostatic potential, HSE06's valence-band top lies 0.27 eV below r²SCAN's, and its conduction-band bottom 0.08 eV above r²SCAN's, whose gap is 1.92 eV with the supercell's settings. Unless it is said below, a deep level stays put while those edges move, so its depth changes by that edge's shift.", "With r²SCAN, VASP also relaxed the states that are stable or nearly so in a larger supercell, of 96 atoms whose images lie 13.9 Å apart, and corrected them likewise. That changed their energies by +0.02 eV at +1, +0.09 eV at 0, +0.03 eV at −1 and −0.05 eV at −2. The results include those changes, while the structures and the relaxation that follows a capture are the first cell's. Any other charge takes the change of the nearest one that was repeated. Counting from the valence-band top, the first cell alone gave (+1/0) at 0.44 eV; (0/−1) at 1.32 eV; (−1/−2) at 2.19 eV.", "At a charge of +1, with two unpaired electrons and 82% of the atoms' spin on one Cr, it has 4 P at 2.34 Å, where In had 4 P at 2.54 Å. At a charge of 0, with three unpaired electrons and 87% of the atoms' spin on one Cr, it has 4 P at 2.39 Å, where In had 4 P at 2.54 Å. At a charge of −1, with four unpaired electrons and 91% of the atoms' spin on one Cr, it has 4 P at 2.40 to 2.45 Å, where In had 4 P at 2.54 Å. At a charge of −2, with five unpaired electrons and 90% of the atoms' spin on one Cr, it has 4 P at 2.44 Å, where In had 4 P at 2.54 Å.", "These energies put the crystal 14 meV per atom above its competing phases of other formulas, which is within the functional's error, so it is taken as level with them, which narrows the chemical potentials' range or fixes them.", "Of that relaxation, 0.05 eV is the correction for the cell's size, mostly for the ions' polarisation beyond it. The motion and its forces are only those within the cell. By the forces that set off that motion, the phonons' mean energy is 37 meV, and so the Huang–Rhys factor is 4.0. That makes the band 0.17 eV wide at half its height in the cold, and 0.22 eV at 300 K. The two states' parabolas cross 2.1 eV up, which is the classical barrier to capture without light. Any error in HSE06's gap passes into these energies. Stiff modes rule the phonons' mean energy, so the Huang–Rhys factor is a lower bound. This isn't the light of a transition within Cr's own d or f shells, which wasn't calculated. In our tests of an earlier version of this method in GaN, emission peaks were 0.15 to 0.9 eV too low, or 4 to 26% of its gap.", "Where Cr has a partly filled d or f shell, its levels are less sure, since r²SCAN misplaces such a shell. That near the conduction-band bottom, and at so high a charge, (−1/−2) may not lie in the gap at all, given the error of the correction for the cell's size.", "No formation energy is given at a charge of +3 or −3, where the spin that lay lowest in PBEsol had some of its charge in a band, so that the one that was kept may be an excited state.", "The chemical potentials rest on energies at 0 K in r²SCAN, by our DFT code, of the elements, the host and any competing phases, each relaxed within its symmetry and searched for lower magnetic states in small cells. Those phases were picked from lists of known and predicted crystals by earlier calculations and learned potentials' estimates, so one may have been missed. Unmeasured cells that seem to be only the host with a little of the guest weren't counted.", "The formation energy depends only on the difference between the two chemical potentials, and other pairs may give the same."], "on HSE06": ["Our DFT code then relaxed the perfect cell and eight of the defect's structures in HSE06, on the same lattice. The perfect cell's atoms hardly moved. The valence-band top and the gap of 2.27 eV are HSE06's by our DFT code for the crystal's own cell, whose atoms were relaxed likewise, but on a k-mesh and with its symmetry kept. That hardly changed the gap.", "At each structure's end our DFT code searched for a lower electronic state, with the net spin free. The atoms were held in that search, so it can miss a state that is lower only once they have moved. At a charge of +3 it found a state 0.65 eV lower, with a net moment of 0.0 μB, which isn't counted, since a carrier is in a band or a wide orbital there, which gains too much by exchange with itself in so small a cell.", "With r²SCAN, VASP also relaxed the states that are stable or nearly so in a larger supercell, of 96 atoms whose images lie 13.9 Å apart, and corrected them likewise. That changed their energies by +0.02 eV at +1, +0.09 eV at 0, +0.03 eV at −1 and −0.05 eV at −2. HSE06 wasn't run in that cell, and its energies at those charges are given the same changes. Any other charge takes the change of the nearest one that was repeated.", "As the Fermi level rises through the gap, the defect's charge goes from +1 to 0, then −1, then −2. (+1/0) lies 0.17 eV above the valence-band top and 2.10 eV below the conduction-band bottom. (0/−1) lies 1.01 eV above the valence-band top and 1.25 eV below the conduction-band bottom. (−1/−2) lies 2.16 eV above the valence-band top and 0.11 eV below the conduction-band bottom.", "At a charge of +1, with two unpaired electrons and 78% of the atoms' spin on one Cr, it has 4 P at 2.36 Å, where In had 4 P at 2.54 Å. At a charge of 0, with three unpaired electrons and 90% of the atoms' spin on one Cr, it has 4 P at 2.41 Å, where In had 4 P at 2.54 Å. At a charge of −1, with four unpaired electrons and 91% of the atoms' spin on one Cr, it has 4 P at 2.43 to 2.48 Å, where In had 4 P at 2.54 Å. At a charge of −2, with five unpaired electrons and 82% of the atoms' spin on one Cr, it has 4 P at 2.46 Å, where In had 4 P at 2.54 Å.", "In HSE06 some of the charge is in a band at a charge of −3, so that state is left out.", "The defect's own relaxation in HSE06 gained 0.04 eV at +3, 0.01 eV at +1, 0.01 eV at 0, 0.02 eV at −1 and 0.02 eV at −2.", "At a charge of 0 the defect can capture an electron from the conduction-band bottom, which frees 1.25 eV. The atoms then move, by 1.7 amu^½ Å in mass-weighted distance, and give 0.22 eV to phonons, so the emission peaks at 1.04 eV. Of that relaxation, 0.06 eV is the correction for the cell's size, mostly for the ions' polarisation beyond it. The motion and its forces are only those within the cell. By the forces that set off that motion, the phonons' mean energy is 38 meV, and so the Huang–Rhys factor is 5.6. That makes the band 0.21 eV wide at half its height in the cold, and 0.27 eV at 300 K. The two states' parabolas cross 1.2 eV up, which is the classical barrier to capture without light. Any error in HSE06's gap passes into these energies. Stiff modes rule the phonons' mean energy, so the Huang–Rhys factor is a lower bound. This isn't the light of a transition within Cr's own d or f shells, which wasn't calculated. This hybrid's light, as it's calculated here, wasn't checked against measurement.", "Where Cr has a partly filled d or f shell, its levels are less sure, since its starting structures and spins come from semilocal functionals, and a hybrid too can misplace such a shell. That near the conduction-band bottom, and at so high a charge, (−1/−2) may not lie in the gap at all, given the error of the correction for the cell's size."], "on DD-RSH-CAM": ["Our DFT code then relaxed the perfect cell and eight of the defect's structures in DD-RSH-CAM, on the same lattice. The perfect cell's atoms moved by up to 0.01 Å, which gained 0.00 eV, and the defect's structures were given the same moves beforehand. The valence-band top and the gap of 2.38 eV are DD-RSH-CAM's by our DFT code for the crystal's own cell, whose atoms were relaxed likewise, but on a k-mesh and with its symmetry kept. That hardly changed the gap. DD-RSH-CAM's share of exact exchange falls from 100% at short range to 12% at long range, which is the inverse of the crystal's electronic permittivity, and is half way between at 0.4 Å.", "At each structure's end our DFT code searched for a lower electronic state, with the net spin free. The atoms were held in that search, so it can miss a state that is lower only once they have moved. At a charge of +3 it found a state 1.72 eV lower, with a net moment of 0.0 μB, which isn't counted, since a carrier is in a band or a wide orbital there, which gains too much by exchange with itself in so small a cell.", "With r²SCAN, VASP also relaxed the states that are stable or nearly so in a larger supercell, of 96 atoms whose images lie 13.9 Å apart, and corrected them likewise. That changed their energies by +0.02 eV at +1, +0.09 eV at 0, +0.03 eV at −1 and −0.05 eV at −2. DD-RSH-CAM wasn't run in that cell, and its energies at those charges are given the same changes. Any other charge takes the change of the nearest one that was repeated.", "As the Fermi level rises through the gap, the defect's charge goes from 0 to −1. (0/−1) lies 0.79 eV above the valence-band top and 1.58 eV below the conduction-band bottom. No positive state was found to be stable in the gap (though the crossing (+1/0) lies only 0.01 eV inside the valence band).", "That puts (+1/0) 1.76 eV, (0/−1) 1.00 eV and (−1/−2) 0.16 eV below HSE06's conduction-band bottom.", "At a charge of 0, with three unpaired electrons and 89% of the atoms' spin on one Cr, it has 4 P at 2.43 Å, where In had 4 P at 2.54 Å. At a charge of −1, with four unpaired electrons and 93% of the atoms' spin on one Cr, it has 4 P at 2.45 to 2.51 Å, where In had 4 P at 2.54 Å.", "In DD-RSH-CAM some of the charge is in a band at a charge of −3, so that state is left out.", "The defect's own relaxation in DD-RSH-CAM gained 0.06 eV at +3, 0.07 eV at +1, 0.04 eV at 0, 0.06 eV at −1 and 0.03 eV at −2.", "At a charge of 0 the defect can capture an electron from the conduction-band bottom, which frees 1.58 eV. The atoms then move, by 1.7 amu^½ Å in mass-weighted distance, and give 0.24 eV to phonons, so the emission peaks at 1.34 eV. Of that relaxation, 0.06 eV is the correction for the cell's size, mostly for the ions' polarisation beyond it. The motion and its forces are only those within the cell. By the forces that set off that motion, the phonons' mean energy is 39 meV, and so the Huang–Rhys factor is 6.1. That makes the band 0.23 eV wide at half its height in the cold, and 0.28 eV at 300 K. The two states' parabolas cross 1.9 eV up, which is the classical barrier to capture without light. Any error in DD-RSH-CAM's gap passes into these energies. Stiff modes rule the phonons' mean energy, so the Huang–Rhys factor is a lower bound. This isn't the light of a transition within Cr's own d or f shells, which wasn't calculated. This hybrid's light, as it's calculated here, wasn't checked against measurement.", "Where Cr has a partly filled d or f shell, its levels are less sure, since its starting structures and spins come from semilocal functionals, and a hybrid too can misplace such a shell."]}, "run_times": ["HSE06 single point, with a search for lower states, in our DFT code, 2 runs (48 atoms): 112 to 415 s each on 8 vCPUs (AMD EPYC).", "HSE06 relaxation, with a search for lower states, in our DFT code, 9 runs (48 atoms): 157 to 589 s each on 8 vCPUs (AMD EPYC, Intel Xeon).", "HSE06 band edges of the host in our DFT code, 2 runs (4 atoms): 9 to 10 s each on 16 vCPUs (Intel Xeon).", "HSE06 relaxation of the host's own cell in our DFT code (4 atoms): 10 s on 8 vCPUs (Intel Xeon).", "DD-RSH-CAM single point, with a search for lower states, in our DFT code, 2 runs (48 atoms): 168 to 1,221 s each on 8 vCPUs (AMD EPYC, Intel Xeon).", "DD-RSH-CAM relaxation, with a search for lower states, in our DFT code, 9 runs (48 atoms): 78 to 1,581 s each on 8 vCPUs (AMD EPYC, Intel Xeon).", "DD-RSH-CAM band edges of the host in our DFT code, 2 runs (4 atoms): 7 to 12 s each on 16 vCPUs (AMD EPYC, Intel Xeon).", "DD-RSH-CAM relaxation of the host's own cell in our DFT code (4 atoms): 28 s on 8 vCPUs (Intel Xeon).", "HSE06 single point of a reference in our DFT code, 2 runs (1 to 2 atoms): 20 to 29 s each on 8 vCPUs (AMD EPYC).", "r²SCAN single point, with a search for lower states, in our DFT code, 5 runs (48 atoms): 30 to 164 s each on 8 vCPUs (AMD EPYC, Intel Xeon).", "r²SCAN single point of a reference in our DFT code, 2 runs (1 to 2 atoms): 8 to 11 s each on 8 vCPUs (AMD EPYC, Intel Xeon)."]}